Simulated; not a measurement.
{"formula": "MgHgZn2Se4", "space_group": "I-42m", "property": "point defect", "of": {"defect": "interstitial H"}, "method": {"name": "r²SCAN+rVV10 supercell at one k-point, searched from several starting structures in PBEsol, corrected for its size, and set against HSE06's band edges", "program": "VASP 6.6.1, with our DFT code for the band edges and the permittivity, and pydefect 0.10.1 for the correction", "known_error": "Hydrogen's levels were 0.07 eV from measured ones on average in eight semiconductors; formation energies were 0.5 eV off for Schottky and Frenkel pairs, nearly all in halides, and a like calculation of neutral oxygen vacancies was 0.8 eV off."}, "notes": ["Charges from +1 to −1 were calculated, in a supercell of 48 atoms whose images lie 10.9 Å apart. There, at one mean-value k-point, away from Γ, VASP relaxed ten defect structures with PBEsol, and then, with r²SCAN+rVV10, the best at each charge that the defect held. A relaxation stops, often at its first step in the second functional, once it is predicted to gain under 4 meV more in the first or 8 meV in the second, and that gain is counted. One that runs out of steps may have up to 50 meV left. The size correction (after Kumagai and Oba) uses a static permittivity of 10.7 to 10.8 by axis.", "H₂ is taken as no richer than at 1000 K and 1 bar, and all else is at 0 K.", "Only its likeliest places were calculated, so a lower one may have been missed. Only the nearest neighbours are listed, so longer bonds may be left out.", "The remaining notes are on the crystal's structure and ground state.", "The gap in r²SCAN+rVV10 is typically 20 to 30% too narrow, by our tests.", "With spin–orbit coupling a gap in r²SCAN+rVV10 is usually too narrow, so it needn't be nearer the real one than the gap without."], "structure": {"cell": {"a": 5.789, "c": 11.845}, "sites": [["Mg", "2a", 0, 0, 0], ["Hg", "2b", 0, 0, 0.5], ["Zn", "4d", 0, 0.5, 0.25], ["Se", "8i", 0.2421, 0.2421, 0.1352]], "relaxed_in": "r²SCAN+rVV10", "starting_structure": "a calculated one from the Alexandria database"}, "values": {"host_band_gap_eV": 1.98, "stable_charges": [1, -1], "transition_levels": [{"charges": "+1/-1", "above_valence_band_eV": 1.61, "below_conduction_band_eV": 0.36}], "formation_energy_with_fermi_level_at_valence_band_top_eV": {"+1": 0.46, "-1": 3.69}, "formation_energy_with_fermi_level_in_mid_gap_eV": 1.45, "growth_for_these_energies": {"favours_the_defect": "most", "chemical_potentials_from_elements_at_0_K_eV": {"H": -0.71}, "in_equilibrium_with": ["H₂ gas at 1000 K and 1 bar"]}}, "ground_state": {"method": "r²SCAN+rVV10", "program": "our DFT code", "energy_above_hull_meV_per_atom": 29, "magnetic_order": "none"}, "notes_on_the_results": {"notes": ["Aligned by the mean electrostatic potential, HSE06's valence-band top lies 0.30 eV below r²SCAN+rVV10's, and its conduction-band bottom 0.23 eV above r²SCAN+rVV10's, whose gap is 1.44 eV with the supercell's settings. These values leave out spin–orbit coupling, which narrows the ground state's gap by 0.11 eV. Unless it is said below, a deep level stays put while those edges move, so its depth changes by that edge's shift.", "The level (+1/−1) takes more than one electron at once (negative U), and there the charge 0 lies 0.35 eV higher by a hydrogen-like estimate.", "At a charge of +1, it has 1 Se at 1.50 Å, and one Hg atom has moved 0.7 Å away from it. At a charge of −1, it has 1 Zn at 1.63 Å and 1 Mg at 1.93 Å, and one Zn atom has moved 1.0 Å towards it."]}, "run_times": {"this_property": ["Our DFT code, r²SCAN single point, 2 runs (8 atoms): 5 s (75 k-points) and 17 s (200 k-points) on 4 vCPUs (AMD EPYC).", "Our DFT code, r²SCAN single point with band energies, 2 runs (8 atoms, 75 k-points): 11 s (bands at 3 k-points) and 13 s (bands at 49 k-points) on 4 vCPUs (AMD EPYC).", "Our DFT code, HSE06 single point (8 atoms, 75 k-points): 39 s on 16 vCPUs (AMD EPYC).", "Our DFT code, r²SCAN single point with band energies (8 atoms, 5×5×5 k-mesh, bands at 4 k-points): 11 s on 4 vCPUs (AMD EPYC).", "Our DFT code, r²SCAN DFPT Γ-point phonons, permittivity and Born charges with their ground state (8 atoms, 147 k-points, further k-points of its own for the field's response): 54 s on 16 vCPUs (AMD EPYC).", "pydefect, finite-size charge corrections, 14 runs: 2 to 6 s each on 4 vCPUs (Intel Xeon), summing to 48 s.", "Its runs, timed or not, include those on the perfect crystal, and any on an element, but not those behind its hull of competing phases."]}}